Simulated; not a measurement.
{"formula": "Ag2GeF6", "space_group": "P2_1/c", "property": "Seebeck coefficient against doping and temperature", "of": {"carriers": "electrons"}, "method": {"name": "Boltzmann equation at a constant relaxation time, on r²SCAN's bands with spin–orbit coupling", "program": "The DFT code and BoltzTraP2 26.3.1", "known_error": "In our only tests with gaps over 1 eV in r²SCAN, on three oxides and TiCoSb, whose gaps reach 2.2 eV, it fell short of all 14 measured coefficients, typically by a third."}, "notes": ["BoltzTraP2 interpolated the bands from 128 k-points that symmetry leaves distinct, and misses further points near the edges by about 1 meV.", "Each mass is that of one parabolic band with as many electrons and the same conductivity or Seebeck coefficient.", "The values without an axis are for grains of all orientations side by side. In so low a symmetry the axes are the conductivity's principal ones, which are found anew at each doping and temperature.", "While one sign of carrier conducts, the coefficient depends on how the relaxation time changes with energy, and not on its length. The second set of values has scattering in proportion to the density of states, which in doped crystals missed measurements by more, nearly always falling short, and sometimes had the wrong sign.", "The highest power factor is sought among the dopings of 10¹⁷ to 10²¹ per cm³ that give the coefficient the carriers' own sign, and leave the Fermi level within 0.5 eV of the gap.", "Doping only moves the Fermi level in the static crystal's bands, which is crude at 10²¹ per cm³. Phonon drag and polarons are left out, and whether the crystal can be so doped or so heated isn't calculated.", "The remaining notes are on the crystal's structure and ground state.", "The crystal lies 6 meV per atom above another structure of this formula, one from Alexandria in space group P2_1/c too but with its atoms arranged differently.", "r²SCAN puts Cu's and Ag's filled d levels too high, so such a compound's gap is typically 1 to 2 eV too narrow, and can close."], "caution": "Some of these results are doubtful; see the notes after them.", "structure": {"cell": {"a": 5.76, "b": 5.705, "c": 9.539, "beta": 125.2}, "sites": [["Ag", "4e", 0.2754, 0.0441, 0.761], ["Ge", "2a", 0, 0, 0], ["F", "4e", 0.1223, 0.0342, 0.2206], ["F", "4e", 0.2257, 0.7463, 0.0575], ["F", "4e", 0.2872, 0.1852, 0.0399]], "relaxed_in": "r²SCAN", "starting_structure": "a calculated one from the Alexandria database"}, "values": {"net_doping_per_cm3": [1e+18, 1e+19, 1e+20, 1e+21], "seebeck_coefficient_microvolt_per_K": {"300 K": [-412, -220, -72, null], "600 K": [-502, -306, -130, null], "900 K": [-555, -358, -172, null]}, "seebeck_coefficient_with_scattering_by_density_of_states_microvolt_per_K": {"300 K": [-363, -178, -49, null], "600 K": [-454, -260, -94, null], "900 K": [-507, -311, -131, null]}, "seebeck_coefficient_by_axis_microvolt_per_K": {"best conducting": {"300 K": [-412, -220, -72, null], "600 K": [-502, -306, -130, null], "900 K": [-555, -358, -172, null]}, "second": {"300 K": [-412, -220, -72, null], "600 K": [-502, -306, -130, null], "900 K": [-554, -357, -172, null]}, "third": {"300 K": [-412, -220, -72, null], "600 K": [-502, -306, -129, null], "900 K": [-555, -358, -173, null]}}, "conductivity_over_relaxation_time_1e18_per_ohm_m_s": {"300 K": [0.053, 0.52, 5.1, null], "600 K": [0.052, 0.52, 5.1, null], "900 K": [0.051, 0.51, 5.0, null]}, "conductivity_over_relaxation_time_by_axis_1e18_per_ohm_m_s": {"best conducting": {"300 K": [0.054, 0.54, 5.3, null], "600 K": [0.053, 0.53, 5.2, null], "900 K": [0.052, 0.52, 5.2, null]}, "second": {"300 K": [0.052, 0.52, 5.1, null], "600 K": [0.051, 0.51, 5.0, null], "900 K": [0.05, 0.5, 5.0, null]}, "third": {"300 K": [0.051, 0.51, 5.0, null], "600 K": [0.05, 0.5, 4.9, null], "900 K": [0.05, 0.5, 4.9, null]}}, "fermi_level_above_the_conduction_band_bottom_eV": {"300 K": [-0.06, 0.01, 0.14, null], "600 K": [-0.17, -0.05, 0.13, null], "900 K": [-0.31, -0.12, 0.1, null]}, "conductivity_mass_in_electron_masses": {"300 K": [0.54, 0.54, 0.55, null], "600 K": [0.54, 0.55, 0.56, null], "900 K": [0.55, 0.56, 0.56, null]}, "seebeck_mass_in_electron_masses": {"300 K": [0.53, 0.53, 0.54, null], "600 K": [0.53, 0.53, 0.54, null], "900 K": [0.54, 0.54, 0.54, null]}, "highest_power_factor_over_relaxation_time_1e10_W_per_m_K2_s": {"300 K": 3.0, "600 K": 8.5, "900 K": 15}, "doping_at_that_power_factor_per_cm3": {"300 K": 4e+19, "600 K": 9e+19, "900 K": 2e+20}, "seebeck_coefficient_at_that_power_factor_microvolt_per_K": {"300 K": -128, "600 K": -134, "900 K": -133}, "gap_of_these_bands_eV": 2.54}, "ground_state": {"method": "r²SCAN", "program": "dft", "energy_above_hull_meV_per_atom": 6, "magnetic_order": "none"}, "notes_on_the_results": {"notes": ["The bands have a gap of 2.54 eV, against a gap of 2.65 eV without spin–orbit coupling.", "Within 0.3 eV of their bottom, the conduction bands have minima at Γ (one valley).", "A null Seebeck coefficient at one doping is where the Fermi level would lie over 0.5 eV beyond the gap, which wasn't calculated."]}, "run_times": {"this_property": ["r²SCAN+SOC single point with band energies, 3 runs (18 atoms, 36 k-points): from 12 s (bands at 48 k-points) to 56 s (bands at 80 k-points) on 16 vCPUs, summing to 1.7 min.", "BoltzTraP2, band interpolation and Boltzmann transport (18 atoms, 22 bands, 128 irreducible k-points): 8 s on 4 vCPUs (Intel Xeon).", "BoltzTraP2, band interpolation and search for valleys (18 atoms, 22 bands, 128 irreducible k-points): 3 s on 4 vCPUs (Intel Xeon).", "Together these used 27 vCPU-minutes."]}}